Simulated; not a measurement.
{"film": "amorphous HfO₂", "guest": "Li", "method": "Plane-wave PAW DFT in our DFT code, at Γ, in fixed periodic cells with one added atom of the guest. Many starts were proposed by a learned potential, and r²SCAN found every structure here, with a cutoff of 330 eV, coarse grids and a held total spin. Energies are single points at those structures, with a free spin and the program's search for lower electronic states, in r²SCAN, r²SCAN+rVV10 and PBEsol at 570 eV, and in HSE06 and DD-PBE0 at 510 eV. (The cutoffs are smooth, and the program's warnings quote their upper ends, 10% higher.) Another method may prefer another site, spin or path than r²SCAN's. DD-PBE0 is PBE0 with 1/ε∞ of exact exchange, here 0.23. A full shell with a wide gap was tested for a magnetic state only in r²SCAN. There is no spin–orbit coupling, and no thermal or zero-point term. A cell's highest filled and lowest empty Kohn–Sham levels are given where they lie at the guest, shifted for its images, which can put them outside the gap.", "cells": "The film is modelled by 6 periodic cells, with no surface, which were chosen from 12 for a low energy and a wide gap. First the learned potential PET-MAD-S 1.6 quenched them from the melt at a median rate of about 70 K/ps, with springs to keep hot anions from pairing. r²SCAN, in an earlier build of our DFT code, then aged each by keeping whichever of over 100 local disturbances lowered it, and r²SCAN+rVV10 relaxed it to zero stress. This record uses 4 of them.", "check_against_measurements": "We found no measured energy of solution or charge level to check these against. Ten ions' bonds in silica, two silicate glasses and As₂Se₃ were a mean of 3.7% from those in X-ray absorption, and mostly too long, which missed our mark of 3%. The measured ions have compensating charges nearby, which these lack, and six are in a glass of another composition.", "known_errors": "Cells scatter by a median 0.14 eV, and in 10 trials another seed's first search moved the stablest energy by a mean of 0.15 eV (each about 6% of a typical one), and at worst by 0.65 eV. In cells four times as large, 9 energies at charge +1 moved by a mean of 0.02 eV (about 1%), 16 at +2 by 0.10 eV (2%), and 10 at higher charges by 0.25 eV (5%), and at worst by 0.53 eV. About a tenth of charged sites have a potential that is centred away from the guest, and can be further off. VASP's r²SCAN, at the same structures, differed from 21 energies of solution by a mean of 0.04 eV (1.5%). A search twice as hard found a site over 0.1 eV lower for 16 of 81 charges, and ended that much higher for 3. Real films have rarer and deeper sites, and other defects, than a few small cells do, and their density may differ.", "film_alone": {"atoms_in_a_cell": {"Hf": 36, "O": 72}, "density_g_per_cm3": 9.71, "r²SCAN_permittivity_at_Γ_as_a_median_of_three_cells": {"static": 19.0, "optical": 4.43}, "gap_at_Γ_eV": {"r²SCAN": 4.46, "r²SCAN+rVV10": 4.43, "PBEsol": 3.91, "HSE06": 5.57, "DD-PBE0": 6.14}}, "definitions": "An energy of solution is that of moving one atom from its own crystal (bcc Li, relaxed in each semilocal method on a dense mesh), or from the vacuum, to the lowest site found in a cell. Any electrons go to or from the middle of that method's gap. A real contact sets another Fermi level, and each eV higher adds the charge × 1 eV, so a negative energy needn't mean that the metal dissolves. A charge is the whole cell's, and needn't be the guest's oxidation state. Its images are corrected by Kumagai and Oba's scheme. Charges from 0 to +1 were tried. A learned potential relaxed over 100 starts in a cell, in its voids and its bonds, and at each charge r²SCAN relaxed the lowest few and some others. The guest replaces no atom, so a slow reaction with the film could end lower. A charge has values only if r²SCAN leaves no loose electron, hole or spin in the film in at least half of the cells, though the film's own bonds may take up or give a pair of electrons. A level under 0 or over the gap lies in a band. Two of the film's atoms count as bonded up to 0.33 Å over their covalent radii's sum, unless both are Si, Ge, B or P and they share two or more N, O or C neighbours. A bond is listed as broken or made only if their distance also changes by over 0.5 Å, and a metal's contacts with metals, Si or Ge aren't listed.", "stablest_charge_at_mid-gap": {"r²SCAN": "+1", "r²SCAN+rVV10": "+1", "PBEsol": "+1", "HSE06": "+1", "DD-PBE0": "+1"}, "its_mean_energy_of_solution_eV": {"from_its_crystal": {"r²SCAN": -2.27, "r²SCAN+rVV10": -2.36, "PBEsol": -2.2}, "from_the_free_atom": {"r²SCAN": -3.85, "r²SCAN+rVV10": -3.98, "PBEsol": -3.88, "HSE06": -3.95, "DD-PBE0": -3.94}}, "references'_moments_μB": {"the_free_atom": 1.0}, "methods_agree_on": {"the_sign_from_its_crystal": true, "the_sign_from_the_free_atom": true}, "by_charge": {"+1": {"mean_from_its_crystal_eV": {"r²SCAN": -2.27, "r²SCAN+rVV10": -2.36, "PBEsol": -2.2}, "mean_from_the_free_atom_eV": {"r²SCAN": -3.85, "r²SCAN+rVV10": -3.98, "PBEsol": -3.88, "HSE06": -3.95, "DD-PBE0": -3.94}, "r²SCAN_lowest_sites": {"cell 1": {"from_its_crystal_eV": -2.29, "charge_correction_in_that_eV": 0.09, "film's_bonds_changed": "none", "neighbours_Å": "O 1.78, O 1.87, O 1.89, O 1.97", "guest's_Bader_charge_e": 0.88, "cell's_moment_μB": 0, "atoms_within_3.6_Å_of_the_guest_xyz": "O -0.68 -1.30 1.01; O 1.06 -0.76 -1.34; O 1.61 0.57 0.82; O -0.67 1.83 -0.28; Hf 0.83 2.44 1.17; Hf 2.44 0.85 -1.30; O -2.95 -0.13 0.38; O -1.47 -1.74 -1.93; Hf -2.21 -2.07 0.04; Hf 0.57 -1.77 2.41; Hf -0.09 -0.57 -3.03; O 0.79 1.32 -2.72; Hf -2.42 1.86 0.82; O -0.94 2.05 2.22; O 2.02 -2.28 0.88; O 1.80 2.82 -0.63; Hf 2.08 -2.56 -1.24; O -0.36 -0.19 3.50; Hf 3.24 -0.66 1.28"}, "cell 2": {"from_its_crystal_eV": -2.22, "charge_correction_in_that_eV": 0.07, "film's_bonds_changed": "none", "neighbours_Å": "O 1.91, O 1.93, O 2.04, O 2.06", "guest's_Bader_charge_e": 0.89, "cell's_moment_μB": 0, "atoms_within_3.6_Å_of_the_guest_xyz": "O 1.84 -0.08 -0.48; O -0.40 1.88 -0.19; O 0.25 -0.20 2.02; O -1.01 -1.80 -0.02; O -1.77 0.26 -1.99; O 0.81 1.14 -2.44; Hf 1.85 2.03 -0.80; Hf -2.67 -0.83 -0.61; Hf -0.29 -2.15 1.88; O -2.64 0.27 1.12; Hf 2.61 -0.03 1.50; Hf -1.91 2.22 1.10; O 2.07 1.93 1.38; O 1.77 -2.31 1.27; O 0.04 -1.81 -2.66; Hf 1.78 -0.71 -2.75; Hf -1.27 2.27 -2.31"}, "cell 3": {"from_its_crystal_eV": -2.36, "charge_correction_in_that_eV": 0.09, "film's_bonds_changed": "none", "neighbours_Å": "O 1.97, O 1.98, O 2.00, O 2.04", "guest's_Bader_charge_e": 0.9, "cell's_moment_μB": 0, "atoms_within_3.6_Å_of_the_guest_xyz": "O 1.10 1.61 -0.28; O 0.41 0.14 1.94; O 0.47 -1.45 -1.30; O -1.08 1.01 -1.41; Hf -0.10 -0.12 -2.79; O -2.55 -0.02 1.33; O 2.75 -1.09 0.50; Hf 1.40 2.09 1.77; Hf -0.34 2.94 -1.08; Hf -1.32 -0.46 2.95; O 2.06 0.05 -2.57; O -1.58 -2.23 1.86; Hf 2.48 -1.81 -1.34; Hf 1.97 -1.12 2.59; O -1.76 -2.94 -0.82"}, "cell 4": {"from_its_crystal_eV": -2.22, "charge_correction_in_that_eV": 0.1, "film's_bonds_changed": "none", "neighbours_Å": "O 1.88, O 1.95, O 1.97, O 2.04", "guest's_Bader_charge_e": 0.89, "cell's_moment_μB": 0, "atoms_within_3.6_Å_of_the_guest_xyz": "O 1.22 -0.06 -1.44; O -0.48 0.93 1.64; O 0.92 -1.42 1.01; O -1.83 -0.90 -0.03; O -0.01 2.52 -1.12; Hf 2.12 -1.70 -0.71; Hf -0.87 -2.65 0.55; Hf -0.01 2.75 0.90; O 0.37 -2.71 -1.09; Hf -2.61 0.48 1.37; O -2.15 2.08 0.09; O -2.39 0.55 -2.47; O 1.73 0.65 3.04"}}}}, "charges_with_no_value": {"0": "In r²SCAN an electron lies in the film, away from the guest, in most or all of the cells."}, "run_times": ["the guest's starting places, by geometry alone, 4 runs: 9 s each on 4 vCPUs (Intel Xeon).", "relaxations with a learned potential, and not DFT, 16 runs (109 atoms): 7 to 19 s each on one shared H100.", "relaxations at each charge, in r²SCAN at the searches' cutoff, in our DFT code, 4 runs (109 atoms): 31 to 37 s each on one H100.", "single points in r²SCAN, then r²SCAN+rVV10, then PBEsol, with the search for lower states, in our DFT code, 8 runs (108 to 109 atoms): 116 to 197 s each on 8 vCPUs (AMD EPYC, AMD EPYC 9755).", "single points in HSE06, then DD-PBE0, with the search for lower states, in our DFT code, 4 runs (108 atoms): 16 to 25 s each on one H200.", "single points in HSE06, then DD-PBE0, with the search for lower states, in our DFT code, 3 runs (109 atoms): 17 to 18 s each on one H100.", "relaxations of the film with the guest taken out, in r²SCAN at the searches' cutoff, in our DFT code, 4 runs (108 atoms): 63 to 128 s each on 4 vCPUs (AMD EPYC 9755).", "single points in HSE06, then DD-PBE0, with the search for lower states, in our DFT code (109 atoms): 411 s on 16 vCPUs (AMD EPYC 9755).", "the free atom in r²SCAN, in our DFT code (1 atoms): 29 s on 8 vCPUs (AMD EPYC).", "the free atom in r²SCAN+rVV10, in our DFT code (1 atoms): 35 s on 8 vCPUs (AMD EPYC).", "the free atom in PBEsol, in our DFT code (1 atoms): 17 s on 8 vCPUs (AMD EPYC).", "the free atom in HSE06, in our DFT code (1 atoms): 22 s on 8 vCPUs (AMD EPYC).", "the free atom in DD-PBE0, in our DFT code (1 atoms): 72 s on 8 vCPUs (Intel Xeon).", "the guest's own crystal, relaxed in r²SCAN, in our DFT code (1 atoms): 8 s on 8 vCPUs (AMD EPYC).", "the guest's own crystal, relaxed in r²SCAN+rVV10, in our DFT code (1 atoms): 10 s on 8 vCPUs (AMD EPYC).", "the guest's own crystal, relaxed in PBEsol, in our DFT code (1 atoms): 7 s on 8 vCPUs (AMD EPYC)."]}